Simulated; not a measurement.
{"title": "the first reaction of F₂ near the Sn–Si back bond of (*Si)₂SnF₂, on Si(100)-(2×1), with one F on each dimer atom (after 1 F₂)", "sort": "an etchant's first reaction at a bond", "process": "chemical etching, by neutral molecules or atoms in a vacuum, with no ions, light or solvent", "equation": "the surface + F₂(g) → F (on a further Si45) + F (on its neighbour Si48 and the site's own Sn49), with the surface's Si48–Sn49 (the named bond) parted", "notation": "A star marks an atom that is bound to the rest of the solid, a dot a dangling bond, and (g) one molecule or atom in the gas.", "surface": "Si(100)-(2×1), with one F on each dimer atom. Sn took the place of the reacting Si atom. The surface had already been through (*Si)₂(*SiF)SnF + F₂(g) → (*Si)₂SnF₂ + *SiF₂. Each earlier step gave the lowest such product that a search found, whatever its barrier.", "molecules": ["F₂, fluorine"], "method": {"slab": "The slab was cut from the bulk crystal, with 7 atomic layers and an H-capped back. The lowest 2 layers and their H are held. For this record DFT relaxed all but the 32 held atoms of the slab's 82 (SnSi₅₅H₁₆F₁₀), in a periodic cell of 10.87 by 10.87 Å at 90° (1.18 nm²) that is 27.5 Å high. The cell's sides and the held atoms' places were set beforehand, with our DFT code, another plane-wave PAW code.", "dft": "Plane-wave PAW DFT in VASP 6.6.1, with a cutoff of 500 eV, a 2×2 mesh of k-points shifted from Γ by 0.5 and 0.5 of a step, Gaussian smearing of 0.01 eV and a dipole correction. Each gas is one molecule in a box, at the same cutoff. The PAW datasets are VASP's F_GW_new, H_GW, Si and Sn_d, whose projectors are applied in real space on slabs. Structures were converged on r²SCAN+rVV10's own forces, to 0.03 eV/Å unless a doubt says otherwise, by our optimiser, in which a learned potential only chooses the next point. Each energy is then a single point from a fresh start, with its total moment held at a whole number. Where a closed shell on a slab had orbitals that polarise easily, or a narrow gap, a start with opposed moments was tried too, and a triplet if that won, if the gap was narrow or, in r²SCAN+rVV10, if one atom had filled and empty levels close together. A molecule with a small gap was tried at other total moments. Other methods began from r²SCAN+rVV10's moments, and on a slab kept an open shell's total. The lowest state is given, and that search can miss a lower one. The values in HSE06-D3(BJ), rev-vdW-DF2 and RPBE are such single points on r²SCAN+rVV10's structures, and not those methods' own minima or saddles. RPBE has no dispersion term, so can put a state that dispersion binds, as it does a large adsorbed molecule, far too high. Short launches in RPBE start each run, seed its spins, and print the charges of r²SCAN+rVV10's orbitals, which they then hold still. Their energies and forces, of which VASP can warn, aren't used. HSE06's exact exchange is on VASP's coarser grid (PRECFOCK = Fast), which by an estimate puts about 1% of such cases off by 0.02 to 0.05 eV, or over 10% of a small value.", "search": "Paths were searched with the potential PET-MAD (PET-MAD-S 1.6, learned from r²SCAN without spin), with D3(BJ) added. From 5 choices of reacting atoms it relaxed 80 poses with the bonds half made, tried to climb from 16 of them to saddles, and drove the bonds from 10 other starts, and found 10 paths, repeats included. The choices were of these sorts: end on; side on. 2 of the lowest paths were then tried in DFT. The record gives one that runs downhill from the gas if there is one, and otherwise the lowest, preferring those without side reactions. Each saddle has a negative curvature in DFT, and was followed down on both sides. A lower path, or another reaction altogether, may exist. Any barrier between the gas and the path's start wasn't searched for in DFT. Beside those counts, a second search from 40 new starts, with another learned potential, offered DFT no further path. Paths that begin after some other reaction were refused.", "zero_point_terms": "They are harmonic, from the vibrations of 7 atoms at and around the reacting bonds, with all the others held. DFT's are from central differences of 0.03 Å, which soften the turning of an X–H, so that a free H₂'s or HF's reads up to about 200i cm⁻¹. "}, "known_errors": ["Where 17 saddles from the same search were set against experiments, mostly for small molecules on silicon and metals, r²SCAN+rVV10's energy from the gas was off by 0.38 eV on average (70% of their mean size), and too low in 16. Against seven measured activation energies of eliminations from silanes, halodisilanes and germanes in the gas, r²SCAN+rVV10 with zero-point terms was off by 0.18 eV on average (8%), and missed our mark on the changes between like reactions (0.28 eV off, or about 100% of their mean size). On those molecules ωB97M-V (7%) and CCSD(T) (5%) met our marks. The highest step of one atom's removal didn't predict the measured activation energies of eight whole etches of Si and SiO₂, and missed our mark. Three of those, all by halogens or their atoms, had a stage for which no path to a stable product was found, and the other five were off by 0.8 eV on average (about 80%). These checks, and any counts of repeated searches, are from calculations in our DFT code, another code. The quickest 26 of 28 steps that were searched afresh in both codes had the same sort of outcome, though in one a search found only a part of the path. Their r²SCAN+rVV10 barriers and other energies differed by a mean 0.018 eV (under 2%), and by at most 0.05 eV but for two reaction energies (0.13 and 0.28 eV), whose searches probably found different products. The other 2 weren't compared.", "In a random 44 steps with a whole barrier, a harder search from another seed moved that by a mean 0.04 eV (3%), and lowered no highest saddle by over 0.05 eV, but in two it found only a barrier 0.3 or 0.5 eV (5 or 48%) higher. Of eight with a partial or stray path, it lowered one by 1.05 eV (75% of those barriers' mean). Of 11 with no barrier, it gave a saddle in one. ", "Energies are electronic ones, extrapolated to no smearing, with no zero-point, thermal or entropy terms and no spin–orbit coupling. They hold for this slab and coverage, and the slab's size wasn't varied for this case.", "A surface that earlier steps prepared may not be in its lowest form. ", "Only this bond was searched, so the etchant may react more easily at another. "], "doubts": ["Some of these results are doubtful; see the notes after them."], "reacting_bonds": {"mechanism_searched": "A search for the cleavage of just this bond found no path from the whole etchant and surface. So this one asked only for one F–F bond's parting beside it, and the equation tells what followed.", "how_the_search_began": "end on", "bonds_to_break": ["F83–F84"], "pairs_that_the_search_drew_together": ["Si48–F83"]}, "outcome": "One saddle was found on the path.", "values": [{"quantity": "barrier", "definition": "The energy of the saddle less that of the path's start.", "eV": {"r²SCAN+rVV10": 0.02, "HSE06-D3(BJ)": 0.04, "rev-vdW-DF2": 0.03, "RPBE": 0.07}, "agreement": "The slab's 3 methods with dispersion span 0.02 eV.", "zero_point_term_to_add_eV": {"r²SCAN+rVV10": -0.01}}, {"quantity": "saddle's energy from the gas", "definition": "The energy of the saddle less that of the reactants apart. It's negative where the saddle lies below the gas's level.", "eV": {"r²SCAN+rVV10": -0.17, "HSE06-D3(BJ)": 0.01, "rev-vdW-DF2": -0.09, "RPBE": 0.27}, "agreement": "The slab's 3 methods with dispersion lie on both sides of zero, and span 0.18 eV, or 106% of r²SCAN+rVV10's value. RPBE, without dispersion, has the opposite sign to r²SCAN+rVV10.", "zero_point_term_to_add_eV": {"r²SCAN+rVV10": 0.01}}, {"quantity": "reverse barrier", "definition": "The energy of the saddle less that of the path's end.", "eV": {"r²SCAN+rVV10": 5.68, "HSE06-D3(BJ)": 5.51, "rev-vdW-DF2": 5.56, "RPBE": 5.31}, "agreement": "The slab's 3 methods with dispersion span 0.17 eV, or 3% of r²SCAN+rVV10's value.", "zero_point_term_to_add_eV": {"r²SCAN+rVV10": -0.04}}, {"quantity": "largest rise", "definition": "Each method's own largest rise from one state to a later one, between the reactants and the products, among the states that it calculated. In r²SCAN+rVV10 it's from the path's start to the saddle.", "eV": {"r²SCAN+rVV10": 0.02, "HSE06-D3(BJ)": 0.04, "rev-vdW-DF2": 0.03, "RPBE": 0.27}, "agreement": "The slab's 3 methods with dispersion span 0.02 eV.", "zero_point_term_to_add_eV": {"r²SCAN+rVV10": -0.01}}, {"quantity": "adsorption energy", "definition": "The energy of the path's start less that of the reactants apart. It's negative where the gas binds, before it reacts. Only places near the reacting sites were searched.", "eV": {"r²SCAN+rVV10": -0.2, "HSE06-D3(BJ)": -0.03, "rev-vdW-DF2": -0.11, "RPBE": 0.21}, "agreement": "The slab's 3 methods with dispersion agree on the sign, and span 0.17 eV, or 85% of r²SCAN+rVV10's value. RPBE, without dispersion, has the opposite sign to r²SCAN+rVV10.", "zero_point_term_to_add_eV": {"r²SCAN+rVV10": 0.02}}, {"quantity": "reaction energy", "definition": "The energy of the path's end less that of the reactants apart. It's negative where the step releases energy. The product is the minimum in which this path ends, and may not be the lowest.", "eV": {"r²SCAN+rVV10": -5.85, "HSE06-D3(BJ)": -5.5, "rev-vdW-DF2": -5.65, "RPBE": -5.04}, "agreement": "The slab's 3 methods with dispersion agree on the sign, and span 0.35 eV, or 6% of r²SCAN+rVV10's value. RPBE, without dispersion, has the same sign as r²SCAN+rVV10.", "zero_point_term_to_add_eV": {"r²SCAN+rVV10": 0.05}}], "rate_constants": {"about": "log₁₀ of rates in s⁻¹ over one saddle at one site, by harmonic transition-state theory. Each takes its method's energies, and r²SCAN+rVV10's quantum vibrations of the atoms that the zero-point terms cover, with those under 50 cm⁻¹ raised to that. The spread is that of the methods with dispersion. It isn't the whole error, since tunnelling, other paths, anharmonic motion and the other atoms' entropy are left out. None is given where a barrier is too low for the theory, or from a molecule that the method binds by under 3kT. They haven't been checked against measurements, and aren't rates of growth or etching.", "tables": [{"of": "From the gas over the saddle. It's for a free site and an ideal gas at 1 Torr, and holds while adsorbed molecules mostly desorb again. None is given where they would mostly fill the site.", "rates": [{"celsius": 25, "log10_per_second": {"r²SCAN+rVV10": null, "HSE06-D3(BJ)": 2.6, "rev-vdW-DF2": 4.2, "RPBE": -1.9}}, {"celsius": 250, "log10_per_second": {"r²SCAN+rVV10": 4.7, "HSE06-D3(BJ)": 3.0, "rev-vdW-DF2": 3.9, "RPBE": 0.4}, "spread_in_decades": 1.7}, {"celsius": 600, "log10_per_second": {"r²SCAN+rVV10": 4.4, "HSE06-D3(BJ)": 3.3, "rev-vdW-DF2": 3.9, "RPBE": 1.8}, "spread_in_decades": 1.1}]}, {"of": "Backwards from the path's end over the saddle. ", "rates": [{"celsius": 25, "log10_per_second": {"r²SCAN+rVV10": -81.8, "HSE06-D3(BJ)": -78.9, "rev-vdW-DF2": -79.8, "RPBE": -75.6}, "spread_in_decades": 2.9}, {"celsius": 250, "log10_per_second": {"r²SCAN+rVV10": -40.5, "HSE06-D3(BJ)": -38.9, "rev-vdW-DF2": -39.4, "RPBE": -37.0}, "spread_in_decades": 1.6}, {"celsius": 600, "log10_per_second": {"r²SCAN+rVV10": -18.6, "HSE06-D3(BJ)": -17.6, "rev-vdW-DF2": -17.9, "RPBE": -16.5}, "spread_in_decades": 1.0}]}]}, "notes": ["In the potential, 10 of the 10 paths that were found reached the product with no saddle."], "states": {"about": "All of these are r²SCAN+rVV10's, unless a key names another method. An atom's number is its place in the cell, and a bonded neighbour is any atom within about 1.3 times the sum of the covalent radii, which at a saddle can be a mere contact. Energies count from the surface before the step, with any arriving gas far away. An imaginary wavenumber is from DFT's curvature along a direction that the optimiser's model gave, so its size is roughly a lower limit. A slab's gap and edges are those of the whole thin slab at its k-points, surface states and underside included, so they aren't the material's own. Those points omit Γ, so they can overstate even the slab's gap, and serve only to compare states. Where a molecule has no bound empty level, its LUMO is a state of its box. The dipole is the whole cell's, and is positive where its positive end is on top. Bader's charges are left out where their basins were doubtful, and on a slab with covalent bonds between like atoms, where their signs can mislead. Hirshfeld's are on another scale, and are usually several times smaller. ", "in_order": [{"state": "the surface before the step", "is": "a minimum", "bonded_neighbours_Å": {"Si48": "Si56 2.33, Si36 2.35, Si33 2.37, Sn49 2.56"}, "hirshfeld_charges_e": {"Si48": -0.02}, "gap_eV": {"r²SCAN+rVV10": 1.4, "HSE06-D3(BJ)": 1.85}, "band_edges_from_the_vacuum_eV": {"r²SCAN+rVV10": {"highest_filled": -6.93, "lowest_empty": -5.52}, "HSE06-D3(BJ)": {"highest_filled": -7.3, "lowest_empty": -5.45}}, "dipole_e_Å": -1.2}, {"state": "the arriving gas", "is": "a molecule of F₂", "lengths_Å": {"F83–F84": 1.4}, "bonded_neighbours_Å": {"F83": "F84 1.40", "F84": "F83 1.40"}, "hirshfeld_charges_e": {"F83": 0.0, "F84": 0.0}, "homo_lumo_gap_eV": {"r²SCAN+rVV10": 4.66, "HSE06-D3(BJ)": 7.13}}, {"state": "the path's start", "is": "a minimum", "energy_eV": -0.2, "lengths_Å": {"F83–F84": 1.41, "Si48–F83": 3.7}, "bonded_neighbours_Å": {"Si48": "Si56 2.33, Si36 2.35, Si33 2.37, Sn49 2.57", "F83": "F84 1.41", "F84": "F83 1.41"}, "hirshfeld_charges_e": {"Si48": -0.02, "F83": 0.02, "F84": 0.03}, "gap_eV": {"r²SCAN+rVV10": 1.2, "HSE06-D3(BJ)": 1.85}, "dipole_e_Å": -1.18}, {"state": "the saddle", "is": "a saddle", "energy_eV": -0.17, "lengths_Å": {"F83–F84": 1.41, "Si48–F83": 3.27}, "bonded_neighbours_Å": {"Si48": "Si56 2.34, Si36 2.36, Si33 2.37, Sn49 2.57", "F83": "F84 1.41", "F84": "F83 1.41"}, "hirshfeld_charges_e": {"Si48": -0.03, "F83": 0.03, "F84": 0.04}, "gap_eV": {"r²SCAN+rVV10": 0.76, "HSE06-D3(BJ)": 1.82}, "dipole_e_Å": -1.16}, {"state": "the path's end", "is": "a minimum", "energy_eV": -5.85, "lengths_Å": {"F83–F84": 2.69, "Si48–F83": 1.7}, "bonded_neighbours_Å": {"Si48": "F83 1.70, Si56 2.33, Si36 2.33, Si33 2.35", "F83": "Si48 1.70, Sn49 2.21", "F84": "Si45 1.68"}, "hirshfeld_charges_e": {"Si48": 0.15, "F83": -0.13, "F84": -0.21}, "gap_eV": {"r²SCAN+rVV10": 1.38, "HSE06-D3(BJ)": 1.81}, "dipole_e_Å": -1.11, "other_bonds_since_the_reactants": "Si45–F84 and Sn49–F83 formed, and Si48–Sn49 parted"}]}, "structures": {"about": "Positions in Å of the reacting groups and the atoms that hold them, with the vacuum along +z. The minima and saddles are r²SCAN+rVV10's. The slab is periodic in its plane, so two bonded atoms may be printed a cell apart.", "the path's start": "Si33 -0.03 5.43 12.47; Si36 2.73 2.74 12.29; Si45 -1.41 6.87 13.76; Si48 1.29 3.92 13.73; Sn49 2.63 5.54 15.20; Si56 0.46 2.11 14.95; F83 -0.10 4.82 17.04; F84 -0.25 6.14 17.48", "the saddle": "Si33 -0.03 5.43 12.47; Si36 2.73 2.74 12.30; Si45 -1.41 6.87 13.76; Si48 1.28 3.92 13.75; Sn49 2.64 5.55 15.19; Si56 0.45 2.09 14.95; F83 -0.08 5.02 16.51; F84 -0.22 5.94 17.57", "the path's end": "Si33 -0.04 5.46 12.46; Si36 2.76 2.72 12.27; Si45 -1.13 6.59 14.27; Si48 1.27 3.90 13.62; Sn49 3.37 6.27 15.79; Si56 0.45 2.14 14.92; F83 2.13 4.71 14.84; F84 -0.30 5.70 15.42"}, "notes_on_the_results": {"doubts": ["At the saddle none of the step's own bonds is clearly forming or breaking: each is either well beyond a bond's length or little changed by the unstable mode, in which F83 moves most. So it's either a very loose saddle or that of another motion on the way, such as a group's turning. Values that rest on it are this path's, and a better path may lie lower."]}, "run_times": ["r²SCAN+rVV10 relaxation in VASP, with the learned potential PET-MAD choosing the steps, 2 runs (80 atoms): 770 to 853 s each on 16 vCPUs (AMD EPYC).", "r²SCAN+rVV10 single point in VASP, after a rough start in RPBE, 14 runs (80 to 84 atoms): 240 to 414 s each on 32 vCPUs (AMD EPYC, Intel Xeon).", "search for the lowest product with the learned potential PET-MAD and D3(BJ), 2 runs (82 to 84 atoms): 196 to 197 s each on 16 vCPUs (AMD EPYC, Intel Xeon).", "r²SCAN+rVV10 relaxation of a molecule in VASP, with the learned potential PET-MAD choosing the steps (2 atoms): 123 s on 8 vCPUs (AMD EPYC).", "r²SCAN+rVV10 single point of a molecule in VASP, after a rough start in RPBE (2 atoms): 95 s on 8 vCPUs (AMD EPYC).", "r²SCAN+rVV10 relaxation in VASP, with the learned potential PET-MAD choosing the steps, 9 runs (82 to 84 atoms): 316 to 1,561 s each on 32 vCPUs (AMD EPYC).", "relaxations with the learned potential PET-MAD and D3(BJ) (82 atoms): 220 s on 8 vCPUs (AMD EPYC).", "search for the step's paths with the learned potential PET-MAD and D3(BJ), 2 runs (84 atoms): 727 to 4,796 s each on 16 vCPUs (AMD EPYC).", "starts for a second search with the learned potential PET-MAD and D3(BJ), 2 runs (84 atoms): 285 to 352 s each on 8 vCPUs (AMD EPYC).", "searches for saddles and their ends with a learned potential, and not DFT, 2 runs (84 atoms): 29 to 189 s each on one shared H100.", "rev-vdW-DF2 single point of a molecule in VASP, after a rough start in RPBE (2 atoms): 82 s on 8 vCPUs (AMD EPYC).", "RPBE single point of a molecule in VASP, after a rough start in RPBE (2 atoms): 48 s on 8 vCPUs (AMD EPYC).", "HSE06-D3(BJ) single point of a molecule in VASP, after a rough start in RPBE (2 atoms): 30 s on 8 vCPUs (AMD EPYC).", "rev-vdW-DF2 single point in VASP, after a rough start in RPBE, 7 runs (82 to 84 atoms): 167 to 2,760 s each on 16 vCPUs (AMD EPYC, Intel Xeon).", "RPBE single point in VASP, after a rough start in RPBE, 7 runs (82 to 84 atoms): 148 to 248 s each on 16 vCPUs (AMD EPYC, Intel Xeon).", "HSE06-D3(BJ) single point in VASP, after a rough start in RPBE, 7 runs (82 to 84 atoms): 593 to 3,373 s each on 32 vCPUs (AMD EPYC, Intel Xeon).", "r²SCAN+rVV10 force constants by finite differences in VASP, 6 runs (82 to 84 atoms): 2,830 to 6,739 s each on 32 vCPUs (AMD EPYC, Intel Xeon).", "r²SCAN+rVV10 force constants by finite differences in VASP (2 atoms): 323 s on 8 vCPUs (AMD EPYC).", "r²SCAN+rVV10 search for saddles and their ends in VASP, with the learned potential PET-MAD choosing the steps (84 atoms): 18,186 s on 32 vCPUs (AMD EPYC).", "search for open lines to the bond with the learned potential PET-MAD and D3(BJ) (84 atoms): 570 s on 16 vCPUs (AMD EPYC).", "r²SCAN+rVV10 search for a direct attack in VASP, with the learned potential PET-MAD choosing the steps, 2 runs (84 atoms): 4,742 to 5,605 s each on 32 vCPUs (AMD EPYC).", "search for an intact product with the learned potential PET-MAD and D3(BJ) (84 atoms): 369 s on 16 vCPUs (AMD EPYC)."]}